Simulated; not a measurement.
{"formula": "NaSbF6", "space_group": "Fm-3m", "property": "elastic stiffness", "method": {"name": "r²SCAN, from the stresses under strains of about 1% with the atoms relaxed, at 0 K", "program": "dft", "known_error": "In our tests of r²SCAN on semiconductors and insulators without moments, the bulk modulus was typically 6% from the measured one (167 crystals), and the shear modulus 4%, mostly too high (57)."}, "notes": ["The constants are the independent ones, in Voigt's notation.", "The first three moduli are a polycrystal's, as Hill's means of Reuss's and Voigt's bounds, and they give the sound speeds and the Debye temperature. The hydrostatic bulk modulus is a single crystal's, in the limit of zero pressure. The minimum conductivity is Cahill's estimate of what vibrations alone would carry in the same solid fully disordered, at high temperature, and isn't the crystal's.", "An elastically stable crystal can still have unstable vibrations.", "The values leave out spin–orbit coupling.", "The remaining notes are on the crystal's structure and ground state.", "A real form can lie above another if it is made at high pressure or temperature. DFT can also misrank two forms, as r²SCAN puts rutile above anatase, and hcp Co above bcc.", "The gap of a halide in r²SCAN is typically 25 to 35% too narrow, by our tests."], "caution": "Some of these results are doubtful; see the notes after them.", "values": {"bulk_modulus_GPa": 25.5, "shear_modulus_GPa": 10.7, "young_modulus_GPa": 28.1, "poisson_ratio": 0.32, "elastically_stable": true, "elastic_constants_GPa": {"C11": 65.8, "C12": 5.3, "C44": 4.4}, "density_g_per_cm3": 2.99, "hydrostatic_bulk_modulus_GPa": 25.5, "bulk_modulus_bounds_GPa": [25.5, 25.5], "shear_modulus_bounds_GPa": [6.6, 14.7], "universal_anisotropy_index": 6.1, "bulk_over_shear_modulus": 2.39, "young_moduli_along_x_y_z_GPa": [65.0, 65.0, 65.0], "linear_compressibilities_along_x_y_z_per_TPa": [13.1, 13.1, 13.1], "longitudinal_sound_speed_km_per_s": 3.65, "transverse_sound_speed_km_per_s": 1.89, "mean_sound_speed_km_per_s": 2.12, "debye_temperature_K": 240, "minimum_lattice_thermal_conductivity_W_per_m_K": 0.6}, "structure": {"cell": {"a": 8.315}, "sites": [["Na", "4a", 0, 0, 0], ["Sb", "4b", 0.5, 0.5, 0.5], ["F", "24e", 0.2726, 0, 0]], "relaxed_in": "r²SCAN", "starting_structure": "a calculated one from the Materials Project"}, "ground_state": {"method": "r²SCAN", "program": "dft", "energy_above_hull_meV_per_atom": 7, "magnetic_order": "none"}, "notes_on_the_results": {"notes": ["The crystal is so anisotropic that its polycrystal's shear modulus, and what follows from that, is only a rough guide.", "The remaining notes are on the crystal's structure and ground state.", "The crystal lies 7 meV per atom above another structure of this formula, one built by analogy with a form of NaBiF₆, in space group R-3."]}, "run_times": {"this_property": ["r²SCAN relaxation in a fixed cell for the elastic constants, 3 runs (8 atoms, 5×5×5 k-mesh): from 8 s (2 steps) to 15 s (3 steps) on 4 vCPUs (AMD EPYC), summing to 38 s."]}}